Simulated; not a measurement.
{"formula": "CsRb2IrCl6", "space_group": "Pmmn", "property": "Mössbauer parameters", "of": {"nucleus": "193Ir"}, "method": {"name": "r²SCAN+rVV10", "program": "dft", "known_error": "These runs use's own PAW data, which differ from the ground state's."}, "notes": ["Spin–orbit coupling is left out, which can move the gradients at and beside Ir. In our tests it moved some heavy elements' by next to nothing, and Bi's in Bi₂Se₃ by over half.", "The remaining notes are on the crystal's structure and ground state.", "In our tests on compounds of Rh, Ir, Pd, Pt or Au with oxygen or a halogen, the gap in r²SCAN+rVV10 was typically 30 to 50% narrower than HSE06's, which may itself be too wide.", "With spin–orbit coupling a gap in r²SCAN+rVV10 is usually too narrow, so it needn't be nearer the real one than the gap without."], "structure": {"origin_choice": 2, "cell": {"a": 6.991, "b": 10.688, "c": 8.973}, "sites": [["Cs", "2a", 0.25, 0.25, 0.1671], ["Rb", "4e", 0.25, 0.0385, 0.6683], ["Ir", "2b", 0.25, 0.75, 0.3233], ["Cl", "4e", 0.25, 0.53, 0.3197], ["Cl", "4f", 0.5124, 0.25, 0.8621], ["Cl", "4f", 0.5171, 0.25, 0.4852]], "relaxed_in": "r²SCAN+rVV10", "starting_structure": "a calculated one from the Alexandria database"}, "values": {"sites": {"Ir": {"isomer_shift_mm_per_s": -2.02, "quadrupole_splitting_mm_per_s": 0.11, "Vzz_1e21_V_per_m2": 0.73, "asymmetry": 0.03, "Vzz_axis": "along c"}}}, "ground_state": {"method": "r²SCAN+rVV10", "program": "dft", "energy_above_hull_meV_per_atom": 53, "magnetic_order": "none"}, "notes_on_the_results": {"notes": ["The parameters are for atoms at rest. Velocities are for the γ ray of 73 keV. The splitting has the sign of eQVzz, for the ground level's tabulated quadrupole moment Q of +751 mb (Stone, IAEA, INDC(NDS)-0833, 2021).", "By Löwdin's projections in the DFT code, Ir's d orbitals hold 7.65 electrons, and dxy + dx²−y² − (dxz + dyz)/2 − dz² is +0.03, with z along the axis of Vzz. These counts move charge from anions to cations, so they compare only between sites with like neighbours, and to about 0.03 electron. A positive imbalance makes Vzz more positive, but uneven p orbitals, which aren't counted, often outweigh it.", "The isomer shift is against Ir metal, from the density at the nucleus by a straight line that is fitted to the measured shifts of 7 sites. So few sites make the known error itself unsure, and five of them are complex ions, which we calculated in salts of our own choice."]}, "run_times": {"this_property": ["r²SCAN+rVV10 single point with electric field gradients (20 atoms, 72 k-points): 55 s on 4 vCPUs (Intel Xeon).", "r²SCAN+rVV10 single point (20 atoms, 72 k-points): 23 s on 16 vCPUs (Intel Xeon).", "Together these used 9.8 vCPU-minutes."]}}